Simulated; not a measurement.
{"material": "amorphous SiO₂/largely crystalline HfO₂ with an oxide layer of 50% Ag and 50% V", "family": "dipole layers between amorphous silica and largely crystalline hafnia", "design": {"dopant": "Ag", "codopant": "V", "share": 50}, "added_cations_1e14_per_cm2": {"Ag": 3.63, "V": 3.63}, "method": "Learned potentials made this structure. NEP89 quenched the two films, and PET-MAD relaxed them, and then, with every mass set to 25 u, melted the middle of the stack at 5000 K, held it at 3200 K for 4.5 ps, cooled it to 1400 K in 9 ps and then to 100 K, and relaxed it. r²SCAN at 500 eV (PAW, Γ point, dipole correction) then relaxed it for up to 12 steps, towards 0.12 eV/Å. Atoms tagged 0 stayed where the potentials put them, and those tagged 2 moved as one body. The undoped stacks' and crystalline oxides' values were calculated beforehand in the DFT code, with the same PAW files. A threshold shift is the vacuum step of a blank, which is the same stack with a layer of HfO₂, less this stack's.", "check_against_measurements": "This method missed its check: for six elements, differences between mean shifts were 0.32 V off, where 0.25 was allowed and predicting no change gives 0.44. That supports a large change's direction, and not its size. The other quantities are unchecked. No measured shift was compared for Ag. No measured shift was compared for V.", "limits": "There is no silicon channel, gate metal or fixed charge, and the layer was put at the interface by hand. The potentials have no explicit long-range electrostatics. PET-MAD's energies favour large dipoles more than r²SCAN's do, so it probably exaggerates differences between layers. The slab's free faces can set its gap. The melt's height is fixed by an assumed volume for each oxide, which the added thickness mostly repeats.", "note": "This is one small glass. Its step scatters from glass to glass by 0.6 to 1.2 V, depending on the layer, so only the mean of many is a prediction. A state's shares are as the DFT code divides it among the atoms, and another division would give other shares.", "zero_of_the_shifts": "The blank only adds HfO₂ to HfO₂, which should shift nothing, yet its vacuum step lies 0.26 ± 0.05 V from that of the stack with no layer, for an unknown cause. So the zero of these shifts is unsure by about that much, and those from the blank were mostly more negative than the measured ones.", "threshold_shift_of_all_cells_V": {"mean": -0.588, "standard_error": 0.077, "cells": 123, "mean_from_the_stack_with_no_layer": -0.32}, "r2SCAN": {"vacuum_step_hafnia_less_silica_eV": 0.109, "slab_gap_eV": 1.541, "highest_filled_state_shares": {"O": 0.36, "Si": 0.02, "Hf": 0.01, "V": 0.03, "Ag": 0.58}, "lowest_empty_state_shares": {"O": 0.27, "Si": 0.0, "Hf": 0.03, "V": 0.7, "Ag": 0.0}, "threshold_shift_V": -1.735, "largest_force_left_eV_per_angstrom": 0.11, "dopants": {"Ag": {"effective_coordination_number": 2.92, "oxygen_bond_angstrom": 2.228, "share_of_its_oxygens_on_Si": 0.56, "share_of_its_oxygens_on_Hf": 0.56}, "V": {"effective_coordination_number": 3.91, "oxygen_bond_angstrom": 1.714, "share_of_its_oxygens_on_Si": 0.06, "share_of_its_oxygens_on_Hf": 0.94}}, "Si_O_Si_bridges": 43, "oxygens_on_one_Si": 9, "O_O_bonds": 0}, "structure_from_the_learned_potentials": {"cell_angstrom": [10.5, 10.5, 29.0], "elements": "O Si O O O O O O O O O O O Si Si Si O O Si Si O O O O Si Si O Si Si O Si O Si O O O O Si O Si Si O O O Si O O O O O Si O O O O O O O Si O Si O Si O O Si Si Si Si O O O O Hf O O O Hf O O O Hf O O Hf O O Hf Hf O O Hf O O O O Hf O O O O Hf Hf O Hf O Hf Hf O Hf O O O Hf O O Hf O O Hf O O O Hf Hf O Hf O O O O Hf Hf O O Hf O O O O O Hf O O O V O Ag O V O V V O O O Ag O O Ag O O O Ag", "tags": "10011000111011110011001000001110011011000111110101101001111000011100110012112122211122112221111112212122222121121222112122112111221221122111222111111111111111111111", "positions_angstrom": [[7.63, 8.253, 11.632], [8.002, 7.991, 5.947], [7.133, 3.147, 7.318], [7.862, 6.646, 9.392], [1.0, 5.147, 10.534], [8.863, 3.274, 5.41], [6.727, 7.056, 5.56], [1.797, 2.548, 8.397], [9.789, 6.582, 11.88], [5.334, 3.886, 12.451], [2.666, 7.103, 10.564], [3.029, 1.208, 6.483], [8.766, 0.279, 10.977], [8.415, 7.137, 12.607], [10.382, 4.017, 14.655], [2.98, 7.139, 12.177], [7.755, 9.486, 5.285], [6.931, 1.698, 5.061], [4.798, 5.029, 11.458], [2.602, 9.926, 11.715], [6.109, 5.636, 7.693], [7.339, 0.576, 7.421], [10.038, 2.472, 10.343], [2.779, 5.827, 8.299], [5.842, 5.8, 6.106], [6.678, 1.872, 8.188], [9.803, 2.257, 7.866], [6.895, 0.259, 5.863], [4.796, 9.184, 9.447], [1.76, 6.318, 12.851], [0.534, 5.575, 12.066], [10.271, 7.116, 8.078], [10.006, 3.238, 6.547], [0.891, 9.683, 11.465], [6.583, 0.085, 12.57], [5.298, 10.439, 5.865], [5.926, 5.346, 10.341], [8.516, 2.027, 10.776], [10.113, 4.796, 6.993], [2.876, 5.554, 6.699], [8.895, 7.682, 8.736], [7.326, 2.047, 9.665], [8.063, 2.804, 12.072], [6.205, 9.861, 10.024], [7.148, 9.767, 11.363], [0.173, 5.136, 15.76], [8.03, 8.326, 7.532], [3.494, 4.594, 10.579], [1.516, 6.285, 6.114], [2.758, 0.88, 12.243], [10.233, 9.989, 10.373], [4.183, 9.732, 8.03], [7.542, 5.792, 12.821], [0.881, 2.665, 5.898], [4.234, 6.1, 5.975], [9.49, 8.72, 9.799], [2.931, 8.659, 12.754], [3.598, 9.55, 10.468], [2.444, 5.633, 9.887], [3.01, 3.944, 6.505], [10.464, 6.344, 6.654], [6.355, 4.455, 5.291], [4.367, 0.51, 7.068], [0.233, 4.336, 13.104], [0.457, 0.371, 9.237], [6.272, 6.355, 9.144], [2.219, 2.569, 6.817], [7.271, 3.165, 5.705], [0.376, 1.976, 9.011], [5.261, 7.637, 9.232], [9.401, 7.14, 5.648], [5.075, 1.674, 7.971], [8.99, 0.42, 15.018], [9.15, 10.163, 23.511], [4.549, 10.429, 15.812], [0.722, 10.219, 19.33], [5.65, 8.699, 22.118], [0.239, 8.414, 18.456], [2.15, 0.922, 21.931], [2.15, 3.447, 22.119], [7.4, 0.956, 23.887], [5.168, 1.76, 15.953], [1.962, 0.204, 14.872], [5.713, 6.65, 17.892], [7.399, 7.581, 22.407], [3.898, 6.207, 23.879], [0.116, 4.644, 19.374], [7.123, 3.965, 13.403], [2.15, 10.164, 23.512], [3.901, 9.015, 23.939], [9.148, 0.916, 21.928], [3.005, 9.164, 15.964], [7.689, 1.993, 20.14], [4.086, 7.58, 20.229], [0.43, 2.584, 15.344], [6.86, 1.457, 17.078], [8.539, 1.948, 15.959], [3.9, 0.957, 23.882], [2.15, 8.697, 22.12], [6.544, 2.468, 14.732], [5.65, 6.173, 21.926], [9.358, 0.855, 19.67], [3.9, 2.332, 22.412], [9.15, 3.442, 22.123], [5.65, 4.916, 23.508], [7.397, 3.766, 23.938], [3.898, 7.583, 22.409], [2.042, 1.205, 19.577], [7.399, 9.015, 23.934], [1.574, 5.812, 19.835], [3.539, 10.33, 20.008], [0.401, 3.764, 23.938], [3.388, 8.779, 17.886], [5.651, 10.165, 23.511], [9.151, 8.694, 22.12], [0.397, 6.205, 23.888], [7.11, 2.921, 18.51], [1.205, 6.553, 18.035], [9.153, 6.166, 21.927], [7.404, 8.206, 18.307], [2.144, 6.171, 21.929], [3.9, 3.766, 23.937], [7.157, 7.273, 20.072], [9.943, 5.314, 17.637], [0.399, 7.577, 22.413], [0.597, 7.526, 20.265], [5.551, 6.063, 19.861], [2.37, 3.161, 18.46], [0.4, 9.013, 23.939], [7.399, 6.208, 23.879], [8.852, 9.49, 18.835], [2.149, 4.915, 23.511], [7.399, 2.329, 22.413], [9.132, 7.127, 17.846], [3.878, 2.329, 20.22], [0.4, 2.329, 22.412], [5.65, 3.449, 22.117], [1.108, 8.831, 16.67], [3.585, 5.164, 19.534], [9.236, 1.755, 17.898], [5.652, 0.923, 21.93], [9.15, 4.914, 23.511], [0.398, 0.954, 23.883], [0.404, 2.068, 20.281], [3.284, 2.508, 15.433], [3.905, 3.493, 18.986], [6.135, 5.588, 15.265], [7.1, 9.654, 14.578], [2.138, 0.956, 17.367], [5.651, 6.907, 16.104], [8.793, 3.644, 14.692], [4.292, 9.067, 19.27], [1.906, 1.605, 15.807], [4.395, 6.362, 12.346], [8.723, 7.945, 13.93], [4.966, 2.942, 17.661], [10.472, 10.328, 13.564], [5.971, 4.196, 19.546], [6.848, 8.16, 16.248], [10.256, 8.141, 15.26], [8.254, 4.196, 17.536], [4.126, 7.543, 15.515], [5.879, 9.477, 18.829], [4.815, 1.494, 12.543]]}, "structure_after_r2SCAN": {"cell_angstrom": [10.5, 10.5, 29.0], "elements": "O Si O O O O O O O O O O O Si Si Si O O Si Si O O O O Si Si O Si Si O Si O Si O O O O Si O Si Si O O O Si O O O O O Si O O O O O O O Si O Si O Si O O Si Si Si Si O O O O Hf O O O Hf O O O Hf O O Hf O O Hf Hf O O Hf O O O O Hf O O O O Hf Hf O Hf O Hf Hf O Hf O O O Hf O O Hf O O Hf O O O Hf Hf O Hf O O O O Hf Hf O O Hf O O O O O Hf O O O V O Ag O V O V V O O O Ag O O Ag O O O Ag", "tags": "10011000111011110011001000001110011011000111110101101001111000011100110012112122211122112221111112212122222121121222112122112111221221122111222111111111111111111111", "positions_angstrom": [[7.641, 8.3, 11.561], [8.002, 7.991, 5.947], [7.133, 3.147, 7.318], [7.87, 6.637, 9.387], [0.996, 5.16, 10.461], [8.863, 3.274, 5.41], [6.727, 7.056, 5.56], [1.797, 2.548, 8.397], [9.802, 6.624, 11.752], [5.316, 3.911, 12.448], [2.659, 7.124, 10.542], [3.029, 1.208, 6.483], [8.764, 0.306, 10.951], [8.422, 7.144, 12.488], [10.408, 3.963, 14.522], [2.974, 7.158, 12.153], [7.755, 9.486, 5.285], [6.931, 1.698, 5.061], [4.795, 5.046, 11.45], [2.602, 9.932, 11.677], [6.109, 5.636, 7.693], [7.339, 0.576, 7.421], [10.032, 2.502, 10.341], [2.779, 5.827, 8.299], [5.842, 5.8, 6.106], [6.678, 1.872, 8.188], [9.803, 2.257, 7.866], [6.895, 0.259, 5.863], [4.823, 9.186, 9.433], [1.738, 6.335, 12.795], [0.52, 5.595, 11.983], [10.271, 7.116, 8.078], [10.006, 3.238, 6.547], [0.905, 9.636, 11.417], [6.564, 0.133, 12.48], [5.298, 10.439, 5.865], [5.908, 5.338, 10.316], [8.503, 2.076, 10.786], [10.113, 4.796, 6.993], [2.876, 5.554, 6.699], [8.895, 7.682, 8.736], [7.322, 2.059, 9.66], [8.03, 2.849, 12.063], [6.234, 9.889, 9.944], [7.165, 9.812, 11.294], [0.243, 5.056, 15.634], [8.03, 8.326, 7.532], [3.483, 4.613, 10.585], [1.516, 6.285, 6.114], [2.708, 0.922, 12.104], [10.231, 10.006, 10.36], [4.183, 9.732, 8.03], [7.542, 5.808, 12.642], [0.881, 2.665, 5.898], [4.234, 6.1, 5.975], [9.481, 8.758, 9.758], [2.928, 8.68, 12.756], [3.647, 9.521, 10.484], [2.448, 5.647, 9.876], [3.01, 3.944, 6.505], [10.464, 6.344, 6.654], [6.355, 4.455, 5.291], [4.367, 0.51, 7.068], [0.206, 4.338, 12.972], [0.465, 0.395, 9.242], [6.278, 6.352, 9.142], [2.219, 2.569, 6.817], [7.271, 3.165, 5.705], [0.372, 1.997, 9.022], [5.28, 7.64, 9.22], [9.401, 7.14, 5.648], [5.075, 1.674, 7.971], [8.979, 0.299, 14.953], [9.202, 10.22, 23.282], [4.611, 10.341, 15.562], [0.774, 10.263, 19.08], [5.701, 8.757, 21.888], [0.292, 8.446, 18.239], [2.202, 0.98, 21.702], [2.202, 3.505, 21.89], [7.452, 1.014, 23.657], [5.203, 1.684, 15.811], [2.022, 0.141, 14.66], [5.754, 6.583, 17.647], [7.451, 7.638, 22.178], [3.95, 6.264, 23.649], [0.146, 4.7, 19.236], [7.085, 4.061, 13.437], [2.202, 10.222, 23.283], [3.953, 9.072, 23.709], [9.2, 0.974, 21.698], [3.077, 9.072, 15.675], [7.743, 2.04, 19.93], [4.146, 7.633, 19.991], [0.494, 2.509, 15.088], [6.876, 1.416, 16.955], [8.541, 1.882, 15.806], [3.952, 1.014, 23.653], [2.202, 8.755, 21.891], [6.562, 2.414, 14.618], [5.702, 6.231, 21.696], [9.407, 0.882, 19.47], [3.952, 2.389, 22.182], [9.202, 3.5, 21.893], [5.702, 4.974, 23.278], [7.449, 3.824, 23.708], [3.95, 7.641, 22.18], [2.079, 1.253, 19.362], [7.451, 9.072, 23.705], [1.626, 5.858, 19.625], [3.592, 10.373, 19.718], [0.453, 3.821, 23.708], [3.468, 8.772, 17.609], [5.703, 10.223, 23.282], [9.203, 8.751, 21.89], [0.449, 6.262, 23.658], [7.105, 2.946, 18.33], [1.254, 6.564, 17.825], [9.205, 6.224, 21.697], [7.477, 8.214, 18.087], [2.196, 6.229, 21.699], [3.952, 3.824, 23.708], [7.206, 7.294, 19.827], [9.976, 5.307, 17.49], [0.451, 7.635, 22.183], [0.655, 7.589, 20.037], [5.587, 6.09, 19.65], [2.392, 3.211, 18.237], [0.452, 9.071, 23.709], [7.451, 6.265, 23.649], [8.896, 9.508, 18.616], [2.201, 4.973, 23.281], [7.45, 2.387, 22.183], [9.185, 7.141, 17.623], [3.911, 2.381, 19.994], [0.452, 2.386, 22.182], [5.702, 3.506, 21.887], [1.199, 8.819, 16.445], [3.622, 5.215, 19.308], [9.296, 1.76, 17.69], [5.704, 0.98, 21.701], [9.202, 4.972, 23.282], [0.45, 1.012, 23.653], [0.442, 2.104, 20.052], [3.374, 2.441, 15.133], [3.934, 3.542, 18.755], [6.27, 5.432, 15.043], [7.032, 9.572, 14.404], [2.23, 1.002, 17.138], [5.752, 6.795, 15.881], [8.818, 3.617, 14.603], [4.345, 9.096, 19.003], [1.989, 1.569, 15.559], [4.395, 6.397, 12.314], [8.743, 7.883, 13.846], [4.981, 2.962, 17.434], [10.433, 10.261, 13.477], [5.956, 4.215, 19.343], [6.917, 8.06, 16.016], [10.319, 8.04, 15.116], [8.268, 4.224, 17.404], [4.238, 7.421, 15.297], [5.933, 9.487, 18.544], [4.758, 1.528, 12.485]]}, "run_times": ["melt and quench of 2 cells with the learned potential PET-MAD, 64 runs (164 atoms): 2,254 to 5,257 s each on 4 vCPUs (AMD EPYC, Intel Xeon).", "r²SCAN relaxation, 126 runs (164 atoms): 85 to 1,202 s each on 16 vCPUs (AMD EPYC, Intel Xeon).", "HSE06 single point, 4 runs (164 atoms): 884 to 1,703 s each on 16 vCPUs (Intel Xeon)."]}